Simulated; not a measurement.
{"material": "amorphous C₅₆H₄₄ at 2.476 g/cm³", "nominal_atomic_percent": {"C": 56.0, "H": 44.0}, "how_its_cells_were_made": "Learned potentials (NEPs) cooled 6 melts of about 146 atoms (starting temperature 4000 K) at 8.8 K/ps, at the stated density. Of several coolings of each, the amorphous one of lowest energy was annealed by the learned potential PET-MAD. The amorphous ones were 6 from NEP89. VASP, in r²SCAN+rVV10 without spin, then relaxed each glass's atoms at 0 K. Springs hindered gas molecules from forming while it was hot. The density is an input. So fast a quench leaves far more dangling bonds than a real film has, and the composition may really crystallise or unmix.", "cell": "Number 1 of 6. One cell's values scatter about the glass's.", "atoms_in_the_cell": {"C": 81, "H": 64}, "structure": {"method": "A learned potential's quench, last relaxed in r²SCAN+rVV10 by our DFT code.", "cubic_cell_side_angstrom": 8.861, "positions_angstrom": {"C": [[3.87, 7.5, 1.67], [0.51, 2.05, 4.08], [6.39, 2.35, 7.79], [1.99, 4.54, 3.7], [2.29, 6.41, 6.72], [2.91, 6.87, 2.58], [7.72, 2.77, 7.56], [3.84, 3.23, 4.78], [5.25, 3.44, 2.44], [0.63, 8.32, 2.03], [3.83, 1.02, 1.86], [5.19, 0.99, 2.32], [8.77, 7.55, 6.34], [0.49, 3.52, 6.01], [3.19, 2.94, 6.09], [7.42, 8.03, 5.83], [5.04, 2.29, 4.56], [0.91, 2.18, 5.48], [2.84, 6.75, 3.95], [0.86, 7.07, 1.16], [1.95, 2.78, 0.5], [7.25, 1.57, 1.39], [8.81, 7.76, 7.85], [2.95, 3.37, 3.64], [6.73, 8.66, 7.99], [8.4, 6.58, 3.54], [8.37, 3.74, 0.62], [6.41, 8.05, 6.88], [5.41, 4.62, 7.62], [5.66, 5.76, 2.44], [8.03, 3.17, 6.34], [6.11, 2.24, 0.41], [1.31, 2.0, 1.6], [1.8, 6.13, 8.09], [5.99, 4.52, 3.1], [2.49, 5.37, 5.93], [3.47, 7.6, 5.04], [3.78, 3.82, 2.49], [6.26, 5.79, 7.23], [2.36, 5.54, 4.53], [8.09, 0.26, 8.13], [1.18, 7.38, 8.59], [1.06, 8.12, 5.55], [3.57, 8.76, 0.96], [8.34, 7.98, 2.96], [1.24, 3.85, 7.24], [4.12, 6.51, 0.53], [7.29, 2.52, 5.28], [5.52, 3.26, 6.93], [1.83, 1.44, 7.43], [8.35, 1.21, 0.44], [8.78, 4.94, 0.26], [5.45, 4.53, 0.28], [7.13, 1.89, 2.95], [8.66, 2.58, 8.62], [6.29, 4.48, 4.56], [4.95, 0.82, 5.0], [1.21, 2.63, 8.12], [4.5, 8.64, 8.66], [6.0, 3.16, 5.35], [5.18, 5.65, 1.03], [2.23, 1.82, 6.05], [0.69, 0.73, 1.16], [4.7, 6.85, 5.56], [5.63, 3.41, 1.01], [8.57, 6.08, 1.19], [8.72, 5.52, 2.57], [5.89, 8.64, 0.3], [5.61, 2.18, 3.11], [1.29, 4.99, 2.5], [0.71, 5.09, 7.91], [2.77, 5.76, 0.41], [2.57, 4.14, 6.7], [4.23, 2.58, 7.07], [4.36, 7.3, 8.09], [7.99, 2.59, 3.93], [5.37, 7.02, 6.94], [6.01, 0.96, 1.12], [2.0, 6.12, 1.7], [3.85, 0.01, 4.4], [2.38, 7.74, 6.1]], "H": [[1.03, 7.78, 4.53], [4.4, 0.58, 7.97], [7.4, 8.07, 2.41], [2.56, 8.8, 0.67], [3.04, 4.73, 0.35], [6.87, 6.04, 8.08], [4.81, 7.66, 2.16], [7.16, 1.48, 5.55], [7.32, 4.74, 4.8], [8.13, 3.63, 3.71], [0.24, 1.51, 5.99], [4.38, 1.54, 7.0], [8.29, 0.85, 7.25], [2.56, 2.39, 3.49], [3.9, 2.76, 8.08], [3.75, 4.89, 2.46], [1.19, 4.15, 1.88], [1.95, 8.1, 8.45], [4.87, 6.16, 3.07], [3.43, 7.22, 7.61], [4.18, 8.51, 3.46], [7.8, 3.62, 1.5], [7.09, 7.44, 5.0], [5.86, 0.36, 4.63], [2.67, 1.11, 8.0], [8.29, 8.67, 3.78], [1.08, 2.74, 3.54], [1.93, 3.8, 0.75], [7.18, 0.87, 3.31], [3.33, 3.55, 1.57], [2.0, 1.85, 2.37], [7.59, 0.16, 5.44], [2.94, 0.55, 4.17], [1.51, 8.42, 2.67], [0.53, 2.62, 2.0], [0.2, 6.46, 4.38], [3.76, 1.95, 1.35], [5.75, 5.3, 4.98], [0.95, 0.3, 5.46], [4.44, 5.82, 5.49], [4.26, 4.22, 4.9], [5.52, 0.11, 2.87], [2.96, 2.5, 0.32], [6.11, 7.74, 0.87], [5.03, 0.63, 6.05], [5.46, 7.04, 4.81], [7.6, 6.54, 1.04], [7.99, 4.73, 2.71], [6.41, 6.53, 2.49], [8.1, 7.03, 8.19], [1.3, 0.43, 0.35], [6.23, 1.36, 7.36], [2.72, 8.47, 6.81], [0.56, 4.31, 5.27], [1.17, 0.6, 7.35], [4.43, 4.99, 7.38], [3.14, 0.99, 2.66], [8.79, 6.48, 6.15], [2.7, 0.99, 5.6], [6.94, 5.6, 6.41], [0.67, 1.06, 3.69], [3.15, 4.39, 7.56], [0.01, 5.48, 7.18], [7.41, 6.36, 3.93]]}}, "density": {"method": "It's an input.", "g_per_cm3": 2.48}, "pressure": {"method": "The static pressure at that density, in r²SCAN+rVV10 by our DFT code.", "known_error": "It was within 1.5 GPa of VASP's in 19 films. It depends on the quench, and isn't a prediction of a deposited film's stress.", "caution": "Some of these results are doubtful; see the notes after them.", "gpa": 36.8, "notes_on_the_results": {"caution": ["At this density the quenched network is strongly compressed, so the values below aren't those of a film that is free of stress."]}}, "thermal_conductivity": {"method": "Calculated by the harmonic theory of Allen and Feldman, in r²SCAN+rVV10 without spin, by our plane-wave PAW DFT code. That relaxed the cell's atoms again at its volume, to 0.003 eV/Å, and found its force constants by perturbation theory, at 500 eV and the k-point (¼, ¼, ¼). They were interpolated to 4×4×4 wavevectors, with the long-ranged forces of the Born charges. A mode's diffusivity sums its couplings to the others by the heat flux, and we gave that sum's delta function a Gaussian's standard deviation of 2.7 meV, which is four spacings of the lower half of the modes. The modes have Bose–Einstein statistics, and the structure is frozen at every temperature. Anharmonicity, the long free paths of sound waves, any electrons' heat and a film's interfaces are left out.", "known_error": "It failed its check, and can read far too low. For 17 films of silicon nitride, silicon and carbon at room temperature, it gave a median 0.7 of the measured value, and 0.4 to 1.0 for eight in ten. It told them apart no better than one constant does. Hydrogenated silicon came out at a third of the measured value, and a bulk diamond-like carbon at under a tenth. Three carbon films read 0.8 to 1.5 at room temperature, and 0.4 to 0.9 at 100 K.", "cautions": ["Some of these results are doubtful; see the notes after them."], "at_300_k_w_per_m_k": 1.51, "along_x_y_and_z_at_300_k_w_per_m_k": [1.39, 1.4, 1.75], "by_temperature_w_per_m_k": {"100 K": 0.402, "150 K": 0.717, "200 K": 1.01, "250 K": 1.28, "300 K": 1.51, "400 K": 1.88, "500 K": 2.14, "600 K": 2.33}, "notes_on_the_results": {"cautions": ["In this cell, halving or doubling the Gaussian changes the value at 300 K by 11%.", "In this cell, halving or doubling the Gaussian changes the value at 100 K by 35%."]}}, "dielectric_response": {"method": "Perturbation theory in r²SCAN+rVV10 by our DFT code, on a shifted 2×2×2 mesh, with the ions' part from the harmonic modes at Γ. One soft mode can dominate that part in a cell.", "known_error": "These weren't checked against measurements, and defect levels in a quenched cell's gap can inflate them. In 16 cells the electronic constant was a median 7% above that of a method in VASP, and the static one 11%.", "electronic_dielectric_constant": 5.54, "static_dielectric_constant": 5.91, "mean_born_charges_e": {"C": -0.04, "H": 0.05}}, "run_times": ["r²SCAN+rVV10 relaxation, perturbation theory with a field and Allen–Feldman sums in our DFT code (145 atoms): 510 s on 16 vCPUs (AMD EPYC)."]}